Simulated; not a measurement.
{"formula": "Au8In2Bi", "space_group": "P-1", "property": "optical response and colour of a metal", "method": {"name": "r²SCAN", "program": "dft", "known_error": "In our tests on 21 metals, its reflectance near 633 nm missed the measured one by 4 percentage points in the median, but by 19 to 28 in copper, TiN and AuAl₂, and in an earlier test by 38 in VN."}, "notes": ["The spectrum is that of independent particles, without local fields or spin–orbit coupling. The free electrons' damping isn't calculated, but taken as 0.1 eV. The transitions between bands are smeared by 0.1 eV, and their lifetimes, which would smooth peaks and dips, are left out.", "A reflectance is a flat surface's at normal incidence, and the colour is that of its mirror reflection in daylight. They and ε are means over polarisations. The film is free-standing and has that mean ε, and the sunlight is AM1.5G. The sphere is far smaller than the wavelength, and a value for a range is a mean over photon energy.", "r²SCAN puts the filled d bands of Au too high, so any transitions from them begin too low, in a true metal by some tenths of an eV.", "The lowest plasmon is taken as the first energy at which ε₁ rises through zero with an ε₂ under 2, or under 5 if that zero is sharp. The strongest peak of energy loss can lie far higher. Over 8 eV ε₁ often grazes zero, so the plasmon can be many eV wide, and another zero could have counted. Its energy hasn't been tested against measurement.", "The remaining notes are on the crystal's structure and ground state.", "The crystal's structure is within 0.1 Å of space group C2/m."], "values": {"unscreened_plasma_energy_of_free_electrons_eV": 5.01, "least_unscreened_plasma_energy_over_polarisations_eV": 4.22, "polarisation_of_plasmon_and_onset": "in the direction in which the crystal conducts best", "lowest_plasmon_eV": 10.6, "interband_onset_eV": null, "reflectance_percent": {"450 nm": 64, "550 nm": 70, "633 nm": 74, "650 nm": 75}, "permittivity_at_633_nm": {"ε1": -18, "ε2": 19}, "interband_ε2": {"0.5 eV": 100, "0.75 eV": 67, "1 eV": 60, "1.25 eV": 48, "1.5 eV": 35, "2 eV": 18, "3 eV": 9.1, "5 eV": 4.9}, "plasmonic_quality_−ε1/ε2_at_633_nm": 0.95, "colour_CIELAB": {"L*": 87, "a*": 1, "b*": 5, "C*": 5}, "sunlight_absorbed_by_an_opaque_piece_percent": 27, "daylight_through_a_10_nm_film_percent": 23, "width_of_hyperbolic_range_eV": 0.0, "absorption_of_a_small_sphere_in_water_um2_per_um3": {"400 to 700 nm": 17, "700 to 1350 nm": 2.7}, "mean_interband_ε2_from_800_to_2500_nm": 59}, "structure": {"cell": {"a": 5.545, "b": 5.681, "c": 7.851, "alpha": 68.7, "beta": 78.45, "gamma": 89.99}, "sites": [["Au", "2i", 0.2712, 0.8352, 0.3296], ["Au", "2i", 0.2745, 0.4239, 0.6651], ["Au", "2i", 0.2721, 0.9186, 0.6626], ["Au", "2i", 0.5002, 0.2585, 0.0005], ["In", "2i", 0.1868, 0.3424, 0.3164], ["Bi", "1a", 0, 0, 0]], "relaxed_in": "r²SCAN", "starting_structure": "a calculated one from the Alexandria database"}, "ground_state": {"method": "r²SCAN", "program": "dft", "energy_above_hull_meV_per_atom": 46, "magnetic_order": "none"}, "notes_on_the_results": {"notes": ["The free electrons' plasma energy is 5.01 eV (5.7 at 36° from c, 5.0 along b and 4.2 at 18° from a). The plasmon is given for light polarised in the direction in which the crystal conducts best. With the transitions between bands, the lowest plasmon lies at 10.60 eV, where that polarisation's ε₁ rises through zero and ε₂, with the free electrons' part, is 1.9.", "For light polarised in the direction in which the crystal conducts best, the ε₂ of the transitions between bands is already over 1 at 0.3 eV, the lowest energy that is looked at, so no onset is given. A clear window, in which it stays under 1 just above the plasmon, is looked for only where the plasmon lies under 5 eV.", "At 633 nm, depending on the polarisation, the reflectance runs from 73 to 75%, a contrast of 3 points by the unrounded values.", "The absorption of a small sphere of it in water has no strong, clear peak between 0.5 and 5 eV, but rises to 100 μm² per μm³ by 5 eV. The sphere's plasmon needs ε₁ near −3.5 and a small ε₂.", "From 0.76 eV to 0.95 eV, ε₁ is negative for one polarisation and positive for another. But to count as hyperbolic it has to be larger in size than ε₂ in both, and no such range is 0.05 eV wide. Within that stretch it comes nearest at 0.84 eV, where ε is −50 + 66i at 38° from c and 3.2 + 74i at 21° from a."]}, "run_times": {"this_property": ["r²SCAN single point with independent-particle optics (11 atoms, 280 k-points, 140-point k-mesh for the optics, 163 bands, k·p interpolation between the k-points): 95 s on 16 vCPUs (Intel Xeon)."]}}